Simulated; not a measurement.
{"material": "amorphous B₀.₆P₀.₄O₁.₉ on monolayer WSe₂", "family": "amorphous insulators on monolayer channels", "design": {"channel": "WSe2", "host": "B", "guest": "P", "share": 0.4, "nitrogen": 0}, "what": "one cell of amorphous B₀.₆P₀.₄O₁.₉", "formula": "B24O76P16", "method": "Quenched from the melt with the learned potential PET-MAD, which also gave the vibrations, and relaxed with its cell in r²SCAN (our DFT code). The gap with vibrations is from one snapshot, so its difference from the gap at rest is noisy. A gap is at Γ. It passes over one filled level for every 20 anions, and up to as many empty ones that are spread over fewer than ten atoms. The optical permittivity is from r²SCAN in VASP.", "check_against_measurements": {"summary": "This method failed its check, against 20 barriers for holes by photoemission on MoS₂ and WS₂ of one or more layers. A change of insulator was 1.31 eV off (root mean square), where 0.5 was allowed and predicting no change gives 1.28. The values were 1.0 eV off, and the worst, one each of TiO₂ and ZnO, 2.5 eV. Three changes of channel on silica were 0.95 eV off, against 0.57. Six conduction edges by internal photoemission were from 0.4 eV too low to 1.4 eV too high. These figures are from before hydrogen was tethered to the anions in the melt. The channel's gap, which the barrier for electrons subtracts, is unchecked, as are the density, the permittivity and the bonds.", "properties": {}}, "caveats": ["By our own rule, a cell is partly crystallised if its cations' strongest Bragg peak is over half a perfect crystal's. Glassy ones have 0.15 to 0.4 of it, and some lie between.", "The hybrid's gaps of these glasses can miss those of real films by about 2 eV either way. Silica's is 9.9 eV against a measured 8.9 (Afanas'ev and Stesmans, 2000)."], "quench_ps": 14.4, "partly_crystallised": false, "density_g_cm3": 1.98, "optical_permittivity_zz": 2.074, "gap_ev": {"r2scan": 6.215, "hse06": 7.332, "dielectric_dependent_pbe0": 10.479, "dielectric_dependent_pbe0_with_vibrations": 10.257}, "cations": {"B": {"anions_around": 3.208, "median_bond_angstrom": 1.375}, "P": {"anions_around": 4.0, "median_bond_angstrom": 1.552}}, "largest_force_left_ev_angstrom": 0.521, "structure_from_learned_potential": {"lattice_angstrom": [[11.857, 0.0, 0.0], [0.0, 11.857, 0.0], [0.0, 0.0, 11.857]], "sites_fractional": [["O", 0.9358, 0.1908, 0.2037], ["O", 0.499, 0.6894, 0.7071], ["O", 0.7813, 0.6799, 0.2656], ["O", 0.0765, 0.7055, 0.1519], ["B", 0.0982, 0.5972, 0.2142], ["O", 0.3723, 0.0877, 0.8248], ["O", 0.1714, 0.6646, 0.9506], ["B", 0.6542, 0.2351, 0.6157], ["P", 0.4899, 0.7092, 0.8271], ["B", 0.6032, 0.8952, 0.3652], ["O", 0.3123, 0.3671, 0.1203], ["B", 0.9664, 0.234, 0.7057], ["P", 0.5798, 0.0893, 0.0122], ["O", 0.7764, 0.5937, 0.9449], ["B", 0.0373, 0.9322, 0.502], ["O", 0.4659, 0.5501, 0.1869], ["B", 0.1834, 0.9082, 0.3497], ["P", 0.582, 0.5565, 0.1499], ["B", 0.4074, 0.6109, 0.4176], ["B", 0.8464, 0.9081, 0.5335], ["O", 0.9381, 0.3389, 0.7456], ["O", 0.096, 0.9053, 0.9933], ["O", 0.5134, 0.237, 0.3179], ["O", 0.1328, 0.8918, 0.449], ["P", 0.1953, 0.1398, 0.3428], ["P", 0.9394, 0.4664, 0.7065], ["O", 0.5381, 0.4104, 0.4398], ["O", 0.2113, 0.4099, 0.304], ["O", 0.0349, 0.0389, 0.5453], ["O", 0.2726, 0.0079, 0.9889], ["O", 0.3215, 0.762, 0.0711], ["B", 0.2719, 0.7193, 0.312], ["O", 0.6229, 0.6869, 0.1288], ["O", 0.5088, 0.8347, 0.8695], ["O", 0.9299, 0.5284, 0.8224], ["O", 0.5983, 0.0069, 0.9053], ["P", 0.6878, 0.7593, 0.2182], ["P", 0.0799, 0.6349, 0.0405], ["O", 0.594, 0.2207, 0.5152], ["O", 0.8778, 0.7252, 0.8281], ["O", 0.6397, 0.984, 0.3077], ["O", 0.1069, 0.2916, 0.1685], ["O", 0.4737, 0.2658, 0.7448], ["O", 0.8733, 0.9269, 0.7605], ["O", 0.9657, 0.6351, 0.986], ["B", 0.7215, 0.4414, 0.6268], ["O", 0.8855, 0.8856, 0.9708], ["O", 0.197, 0.0163, 0.3006], ["O", 0.2465, 0.1365, 0.4619], ["O", 0.4824, 0.0649, 0.6594], ["O", 0.113, 0.5275, 0.1087], ["O", 0.3693, 0.6771, 0.8779], ["P", 0.6611, 0.5408, 0.9159], ["B", 0.6073, 0.8951, 0.8821], ["O", 0.7738, 0.0663, 0.18], ["O", 0.6169, 0.4963, 0.0375], ["P", 0.9846, 0.967, 0.003], ["O", 0.4473, 0.1127, 0.0185], ["O", 0.6708, 0.5133, 0.2382], ["O", 0.9836, 0.073, 0.9286], ["O", 0.5074, 0.6039, 0.4703], ["B", 0.0212, 0.2639, 0.255], ["B", 0.1928, 0.9468, 0.9184], ["O", 0.2482, 0.8438, 0.8781], ["B", 0.0617, 0.0856, 0.8359], ["O", 0.9491, 0.86, 0.5135], ["O", 0.6038, 0.7863, 0.3137], ["O", 0.9223, 0.0115, 0.3287], ["O", 0.8228, 0.4929, 0.6482], ["O", 0.2172, 0.613, 0.2797], ["O", 0.6479, 0.19, 0.0027], ["O", 0.7516, 0.8427, 0.5285], ["O", 0.6351, 0.941, 0.659], ["O", 0.0803, 0.1936, 0.3474], ["B", 0.9306, 0.0845, 0.5687], ["B", 0.6503, 0.8914, 0.5561], ["B", 0.8861, 0.6169, 0.8886], ["P", 0.8961, 0.0692, 0.223], ["O", 0.9731, 0.359, 0.3067], ["O", 0.8358, 0.0224, 0.5501], ["B", 0.9509, 0.4688, 0.3095], ["P", 0.332, 0.1179, 0.9508], ["O", 0.393, 0.2732, 0.4937], ["B", 0.7671, 0.5629, 0.2816], ["O", 0.5689, 0.8997, 0.4747], ["B", 0.5618, 0.5063, 0.5017], ["O", 0.2724, 0.2093, 0.2634], ["O", 0.7082, 0.8381, 0.8733], ["O", 0.3372, 0.5181, 0.4112], ["B", 0.5978, 0.0497, 0.6654], ["P", 0.8382, 0.8466, 0.8465], ["O", 0.1484, 0.0132, 0.8281], ["B", 0.3186, 0.1956, 0.532], ["O", 0.2663, 0.2207, 0.9562], ["O", 0.84, 0.4991, 0.3362], ["O", 0.0424, 0.1703, 0.7646], ["O", 0.6533, 0.4591, 0.8258], ["O", 0.5946, 0.0069, 0.1136], ["O", 0.3073, 0.1686, 0.6432], ["O", 0.9657, 0.9961, 0.1266], ["P", 0.2289, 0.3262, 0.1985], ["O", 0.3685, 0.7105, 0.3717], ["O", 0.6431, 0.5118, 0.5792], ["O", 0.2253, 0.8199, 0.2896], ["B", 0.6822, 0.9891, 0.1951], ["P", 0.5129, 0.282, 0.4315], ["B", 0.2583, 0.5097, 0.3316], ["O", 0.6688, 0.1385, 0.6769], ["O", 0.7341, 0.8649, 0.1669], ["O", 0.0353, 0.4958, 0.6354], ["P", 0.4147, 0.1605, 0.7228], ["O", 0.9206, 0.1922, 0.6093], ["O", 0.5751, 0.6445, 0.9061], ["O", 0.7118, 0.3287, 0.64], ["O", 0.0217, 0.5582, 0.2909], ["P", 0.2835, 0.7459, 0.9557]]}, "structure_after_r2scan": {"lattice_angstrom": [[11.026, -0.161, -0.122], [-0.161, 11.381, -0.195], [-0.122, -0.195, 13.183]], "sites_fractional": [["O", 0.9035, 0.1896, 0.2235], ["O", 0.4989, 0.715, 0.7278], ["O", 0.7661, 0.6463, 0.2094], ["O", 0.0895, 0.7093, 0.1472], ["B", 0.1216, 0.5954, 0.1995], ["O", 0.3563, 0.1107, 0.8005], ["O", 0.15, 0.6816, 0.957], ["B", 0.6686, 0.2228, 0.6323], ["P", 0.4747, 0.7383, 0.8336], ["B", 0.6053, 0.9054, 0.3203], ["O", 0.3246, 0.2569, 0.1085], ["B", 0.9704, 0.2399, 0.7426], ["P", 0.5792, 0.1449, 0.9975], ["O", 0.7416, 0.5784, 0.9708], ["B", 0.0976, 0.9143, 0.532], ["O", 0.4079, 0.4976, 0.1603], ["B", 0.209, 0.8903, 0.3804], ["P", 0.5329, 0.5302, 0.1281], ["B", 0.4323, 0.5874, 0.4051], ["B", 0.8854, 0.9052, 0.5175], ["O", 0.9816, 0.3586, 0.7327], ["O", 0.1087, 0.9741, 0.0408], ["O", 0.5567, 0.2079, 0.3475], ["O", 0.203, 0.8882, 0.4821], ["P", 0.1939, 0.1284, 0.3562], ["P", 0.9478, 0.4894, 0.7528], ["O", 0.5912, 0.3982, 0.4484], ["O", 0.2464, 0.3981, 0.2452], ["O", 0.0958, 0.005, 0.6017], ["O", 0.2841, 0.0655, 0.9681], ["O", 0.3291, 0.7909, 0.0497], ["B", 0.284, 0.7, 0.3199], ["O", 0.554, 0.6663, 0.1438], ["O", 0.4996, 0.8693, 0.8758], ["O", 0.8958, 0.498, 0.863], ["O", 0.6133, 0.0423, 0.92], ["P", 0.673, 0.7432, 0.1843], ["P", 0.0763, 0.6339, 0.0475], ["O", 0.6177, 0.2063, 0.5329], ["O", 0.8598, 0.7061, 0.8644], ["O", 0.5659, 0.9786, 0.2479], ["O", 0.1058, 0.2402, 0.1768], ["O", 0.5078, 0.2555, 0.715], ["O", 0.8923, 0.914, 0.8001], ["O", 0.9461, 0.6156, 0.0124], ["B", 0.7321, 0.4394, 0.6516], ["O", 0.9133, 0.8658, 0.9893], ["O", 0.2028, 0.9967, 0.3303], ["O", 0.2345, 0.1518, 0.4668], ["O", 0.4871, 0.0342, 0.6717], ["O", 0.1305, 0.5255, 0.0988], ["O", 0.3378, 0.7148, 0.8645], ["P", 0.6181, 0.5457, 0.9195], ["B", 0.6092, 0.9243, 0.9009], ["O", 0.7285, 0.0763, 0.1621], ["O", 0.5419, 0.4939, 0.0149], ["P", 0.9718, 0.9808, 0.039], ["O", 0.462, 0.1998, 0.9516], ["O", 0.6372, 0.4736, 0.1878], ["O", 0.9292, 0.0858, 0.9791], ["O", 0.5104, 0.5842, 0.486], ["B", 0.0169, 0.2441, 0.2608], ["B", 0.1749, 0.9968, 0.9419], ["O", 0.2064, 0.8805, 0.9], ["B", 0.9955, 0.1124, 0.889], ["O", 0.9945, 0.8545, 0.4987], ["O", 0.6348, 0.7894, 0.2907], ["O", 0.8358, 0.0036, 0.3208], ["O", 0.831, 0.5072, 0.6832], ["O", 0.2499, 0.6054, 0.2524], ["O", 0.6733, 0.2345, 0.0147], ["O", 0.781, 0.8505, 0.4829], ["O", 0.6399, 0.9279, 0.5966], ["O", 0.065, 0.1664, 0.3444], ["B", 0.9869, 0.0607, 0.6159], ["B", 0.6725, 0.9016, 0.5001], ["B", 0.8628, 0.5979, 0.9226], ["P", 0.8468, 0.0656, 0.2262], ["O", 0.0068, 0.3572, 0.3029], ["O", 0.8838, 0.0117, 0.5702], ["B", 0.9624, 0.4576, 0.2694], ["P", 0.3276, 0.1737, 0.91], ["O", 0.4133, 0.2727, 0.4891], ["B", 0.7521, 0.5255, 0.2142], ["O", 0.5964, 0.9291, 0.4208], ["B", 0.5801, 0.4939, 0.5162], ["O", 0.282, 0.192, 0.2861], ["O", 0.7095, 0.8572, 0.9026], ["O", 0.4047, 0.4941, 0.3418], ["B", 0.6093, 0.0265, 0.6466], ["P", 0.8462, 0.8385, 0.8784], ["O", 0.0987, 0.0562, 0.8721], ["B", 0.3291, 0.198, 0.5268], ["O", 0.2559, 0.2772, 0.898], ["O", 0.8384, 0.4566, 0.2451], ["O", 0.9466, 0.1966, 0.8346], ["O", 0.6092, 0.4701, 0.8294], ["O", 0.5333, 0.0734, 0.0921], ["O", 0.3221, 0.1622, 0.6237], ["O", 0.9307, 0.9874, 0.1495], ["P", 0.242, 0.2754, 0.1907], ["O", 0.3794, 0.6933, 0.3853], ["O", 0.6428, 0.5002, 0.6038], ["O", 0.2194, 0.7976, 0.3152], ["B", 0.6088, 0.0412, 0.1708], ["P", 0.5484, 0.267, 0.4461], ["B", 0.331, 0.4932, 0.2535], ["O", 0.688, 0.1165, 0.6753], ["O", 0.7096, 0.8301, 0.1121], ["O", 0.0459, 0.5722, 0.7317], ["P", 0.4263, 0.1515, 0.7063], ["O", 0.9874, 0.1697, 0.6604], ["O", 0.5497, 0.6672, 0.9145], ["O", 0.7334, 0.3213, 0.6618], ["O", 0.0326, 0.5574, 0.2642], ["P", 0.2633, 0.7769, 0.9531]]}, "run_times": ["r²SCAN and HSE06 on the channel in our DFT code, 2 runs (3 to 12 atoms): 24 to 45 s each on 16 vCPUs (AMD EPYC, Intel Xeon).", "melt, quench and vibrations of the glass with PET-MAD, 6 runs (116 atoms): 2,556 to 2,947 s each on 4 vCPUs (AMD EPYC).", "r²SCAN relaxation of the glass in our DFT code, 6 runs (116 atoms): 564 to 1,702 s each on 16 vCPUs (AMD EPYC).", "levels of the glass in our DFT code, once with HSE06 and twice with dielectric-dependent PBE0, 6 runs (116 atoms): 204 to 500 s each on 16 vCPUs (AMD EPYC).", "melt and quench of the film with PET-MAD, 16 runs (157 atoms): 1,180 to 2,728 s each on 4 vCPUs (AMD EPYC, Intel Xeon).", "relaxation of the sheet on the film with PET-MAD and D3, 16 runs (193 atoms): 499 to 856 s each on 4 vCPUs (AMD EPYC).", "r²SCAN+rVV10 relaxation of the stack in our DFT code, 16 runs (193 atoms): 77 to 169 s each on 16 vCPUs (AMD EPYC, Intel Xeon)."]}